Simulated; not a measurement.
{"formula": "Cu3VS4", "space_group": "P-43m", "property": "the optical frequencies, with the atoms that move in each", "method": {"name": "lattice dynamics at Γ, starting from the crystal as relaxed in OFR2", "program": "VASP 6.6.1", "run_in": "OFR2", "as_run": ["VASP calculated the vibrations at Γ from displacements in OFR2, for the relaxed crystal."], "in_general": "The harmonic frequencies at the zone centre of the primitive cell are calculated in the ground state's own method and magnetic order, for a metal or an insulator. They leave out the longitudinal shift, anharmonicity and the rest of the zone, so they can't show that a crystal is stable. Against 15 or more crystals' measurements, r²SCAN's and HSE06's highest frequency was typically 2 or 3% off, more if soft. Our DFT code gives the force constants, or VASP the forces on displaced atoms, from which our own scripts take them. The scripts impose the crystal's symmetry and the acoustic sum rule, and find the modes."}, "notes": ["VASP calculated the vibrations at Γ from displacements in OFR2, for the relaxed crystal."], "structure": {"cell": {"a": 5.334}, "sites": [["Cu", "3c", 0, 0.5, 0.5], ["V", "1b", 0.5, 0.5, 0.5], ["S", "4e", 0.2612, 0.2612, 0.2612]], "relaxed_in": "OFR2", "starting_structure": "a measured one from the Crystallography Open Database"}, "values": {"lowest_optical_vibration_at_Γ_in_cm⁻¹": 91, "highest_vibration_at_Γ_without_the_longitudinal_shift_in_cm⁻¹": 446}, "notes_on_the_results": {"notes": ["Optical vibrations at Γ in cm⁻¹, each with the element that has the largest share of its kinetic energy: 91 (×3, 83% Cu), 162 (×3, 91% Cu), 213 (×3, 37% S), 277 (×3, 83% S), 296 (×3, 80% S), 313 (×2, 100% S), 388 (100% S), 446 (×3, 50% V). In a polar crystal these are the transverse frequencies.", "Each element's frequency in cm⁻¹, if one of its atoms moved in every primitive cell, all in step, with the other atoms held, as a root mean square over sites and directions: Cu 165, V 340 and S 301. The root mean square of all the frequencies at Γ, with the three acoustic ones as zero, is 264 cm⁻¹."]}, "run_times": {"this_calculation": ["VASP, OFR2 forces in one displaced cell for Γ phonons, 8 runs (8 atoms, 128 k-points): 67 s to 2.0 min each on 16 vCPUs, summing to 14 min."]}}